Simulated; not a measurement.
{"formula": "La3Ni3Ru", "space_group": "C2/m", "property": "Bader charges", "method": {"name": "r²SCAN, with Bader's analysis of the density", "program": "our DFT code", "known_error": "In our tests on over 100 crystals, our DFT code's and VASP's mean charges of an element differed by 0.01 e in the median, and by about 0.3 e at most, in perchlorates, where our DFT code's match a calculation with all the electrons."}, "notes": ["Sites are numbered by element in the order of the structure's list, and are given only where an element's atoms differ by 0.05 e or more.", "A Bader charge is not an oxidation state: in a salt it's usually smaller, and in an alloy it also counts how the atoms share the space.", "Our own script averages the atoms' charges, and gives any maximum of the density on a bond between two like atoms of a non-metal or metalloid to those atoms.", "Electrons between the atoms, as in an electride, count as an atom's unless the density has a maximum there."], "structure": {"cell": {"a": 10.787, "b": 4.087, "c": 14.531, "beta": 107.25}, "sites": [["La", "4i", 0.0522, 0, 0.274], ["La", "4i", 0.1694, 0, 0.5767], ["La", "4i", 0.3155, 0, 0.9056], ["Ni", "4i", 0.0454, 0, 0.9364], ["Ni", "4i", 0.345, 0, 0.2814], ["Ni", "4i", 0.4614, 0, 0.5717], ["Ru", "4i", 0.4046, 0, 0.134]], "relaxed_in": "r²SCAN", "starting_structure": "a calculated one from the Alexandria database"}, "values": {"mean_charges_e": {"La": 1.25, "Ni": -0.9, "Ru": -1.06}, "charges_of_unlike_sites_e": {"La1": 1.22, "La2": 1.13, "La3": 1.42, "Ni1": -0.63, "Ni2": -0.99, "Ni3": -1.08}, "mean_basin_volumes_Å3": {"La": 23.5, "Ni": 19.8, "Ru": 22.9}}, "ground_state": {"method": "r²SCAN", "program": "our DFT code", "energy_above_hull_meV_per_atom": 75, "magnetic_order": "none"}, "run_times": {"this_property": ["Our DFT code, r²SCAN single point with Bader charges (14 atoms, 288 k-points): 22 s on 16 vCPUs (AMD EPYC)."]}}